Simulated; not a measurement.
{"formula": "GaAsO4", "space_group": "Cmcm", "property": "spin–orbit splittings at the band edges", "method": {"name": "r²SCAN with spin–orbit coupling", "program": "dft", "known_error": "In our tests on 11 semiconductors with no atom heavier than tellurium, r²SCAN's split-off energies were typically 5% under the measured ones (in Carrier and Wei, arXiv:cond-mat/0403409), while its gaps are usually too narrow, and its spin splittings have had only one test against measurement (Sakano et al., arXiv:1205.3005)."}, "notes": ["The bands, and so the gap, were made self-consistent with spin–orbit coupling, with no atom moved.", "The crystal has an inversion, which with time reversal keeps every level twofold, so no band's spins are split.", "Coordinates of k are in the reciprocal axes of the conventional cell.", "The remaining notes are on the crystal's structure and ground state.", "The gap in r²SCAN is typically 20 to 30% too narrow, by our tests."], "caution": "The crystal's structure or ground state is in some doubt; see the notes after the results.", "values": {"r²SCAN_gap_without_the_coupling_eV": 2.76, "r²SCAN_gap_with_the_coupling_eV": 2.77, "valence_top_at": "zone-boundary point k = (0, 1, 0)", "conduction_bottom_at": "Γ", "valence_spin_splitting_meV": 0, "valence_spin_splitting_coefficient_α_eV_Å": 0, "conduction_spin_splitting_meV": 0, "conduction_spin_splitting_coefficient_α_eV_Å": 0}, "structure": {"cell": {"a": 5.404, "b": 7.933, "c": 6.24}, "sites": [["Ga", "4a", 0, 0, 0], ["As", "4c", 0, 0.3479, 0.25], ["O", "8f", 0, 0.2368, 0.0241], ["O", "8g", 0.2447, 0.9781, 0.25]], "relaxed_in": "r²SCAN", "starting_structure": "a calculated one from the Alexandria database"}, "ground_state": {"method": "r²SCAN", "program": "dft", "energy_above_hull_meV_per_atom": 19, "magnetic_order": "none"}, "notes_on_the_results": {"notes": ["Without the coupling, neither edge is a threefold level that lies clear of the other bands, so no split-off energy is given.", "The remaining notes are on the crystal's structure and ground state.", "The crystal lies 19 meV per atom above another structure of this formula, a measured one (COD 1518033) in space group P3_121."]}, "run_times": {"this_property": ["r²SCAN+SOC single point with band energies (12 atoms, 72 k-points, with a search for the band edges over many further k-points): 12 s on 16 vCPUs (Intel Xeon)."]}}